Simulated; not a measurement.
{"formula": "YMnIr", "space_group": "Imma", "property": "Bader charges", "method": {"name": "r²SCAN, with Bader's analysis of the density", "program": "our DFT code", "known_error": "In our tests on over 100 crystals, our DFT code's and VASP's mean charges of an element differed by 0.01 e in the median, and by about 0.3 e at most, in perchlorates, where our DFT code's match a calculation with all the electrons."}, "notes": ["A Bader charge is not an oxidation state: in a salt it's usually smaller, and in an alloy it also counts how the atoms share the space.", "Our own script averages the atoms' charges, and gives any maximum of the density on a bond between two like atoms of a non-metal or metalloid to those atoms.", "Electrons between the atoms, as in an electride, count as an atom's unless the density has a maximum there.", "The values leave out spin–orbit coupling.", "The remaining notes are on the crystal's structure and ground state.", "r²SCAN can give a metal moments that are too large, or that the real one lacks, and can choose the wrong order.", "r²SCAN's large moments on Mn made several metals' volumes over 5% too large in our tests."], "structure": {"cell": {"a": 5.133, "b": 5.625, "c": 7.461}, "sites": [["Y", "4e", 0, 0.25, 0.6268], ["Mn", "4c", 0.25, 0.25, 0.25], ["Ir", "4a", 0, 0, 0]], "relaxed_in": "r²SCAN", "starting_structure": "a calculated one, made by putting other elements into a structure from the Materials Project or the Crystallography Open Database and relaxing it with the learned potential PET-OMat"}, "values": {"mean_charges_e": {"Y": 1.59, "Mn": 0.16, "Ir": -1.75}, "mean_basin_volumes_Å3": {"Y": 14.7, "Mn": 14.6, "Ir": 24.6}}, "ground_state": {"method": "r²SCAN", "program": "our DFT code", "energy_above_hull_meV_per_atom": 0, "magnetic_order": "antiferromagnetic"}, "run_times": {"this_property": ["Our DFT code, r²SCAN single point with Bader charges (6 atoms, 800 k-points, spin-polarised): 28 s on 16 vCPUs (AMD EPYC)."]}}